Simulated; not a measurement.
{"formula": "Cs3Pu(PO4)2", "space_group": "C2/m", "property": "band gap", "method": {"name": "HSE06, without phonons or spin–orbit coupling", "program": "dft", "known_error": "We have no test on such magnets, and in our tests on four magnetic dioxides of actinides HSE06 missed the measured gap by 0.3 eV on average."}, "notes": ["Spin–orbit coupling, which is left out, splits a partly filled f shell, and may change this gap markedly.", "Coordinates of k are in the reciprocal axes of the conventional cell.", "The remaining notes are on the crystal's structure and ground state.", "A partly filled 5f shell has several states in r²SCAN, and a calculation can end in one that is up to 0.1 eV per atom above the lowest, with another gap and another ranking of the magnetic orders. An order of the 5f electrons can distort a crystal far more here than it really does: in our tests it strained a cubic one by 3.5%.", "r²SCAN puts the filled 5f levels of plutonium too high and the empty ones too low, so the real gap may be much wider than r²SCAN's, as it was by 1.5 to 2 eV in our tests of three dioxides.", "r²SCAN can choose the wrong magnetic order, or give one to a crystal that really has none."], "caution": "The crystal's structure or ground state is in some doubt; see the notes after the results.", "values": {"band_gap_eV": 3.79, "gap_type": "direct", "valence_top_at": "zone-boundary point k = (0.5, 0.5, −0.5)", "conduction_bottom_at": "zone-boundary point k = (0.5, 0.5, −0.5)", "least_direct_gap_eV": 3.79, "band_gap_with_spin_orbit_eV": null}, "structure": {"cell": {"a": 10.277, "b": 5.879, "c": 8.554, "beta": 90.35}, "sites": [["Cs", "2a", 0, 0, 0], ["Cs", "4i", 0.3271, 0, 0.2353], ["Pu", "2c", 0, 0, 0.5], ["P", "4i", 0.3378, 0, 0.7159], ["O", "4i", 0.2002, 0, 0.6396], ["O", "4i", 0.3265, 0, 0.8932], ["O", "8j", 0.0868, 0.2847, 0.3382]], "relaxed_in": "r²SCAN", "starting_structure": "a calculated one from the Alexandria database"}, "ground_state": {"method": "r²SCAN", "program": "dft", "energy_above_hull_meV_per_atom": 0, "band_gap_eV": 1.2, "band_gap_with_spin_orbit_eV": 1.06, "magnetic_order": "ferromagnetic", "kind_of_order_is_decided_in_this_method": false}, "notes_on_the_results": {"notes": ["Both edges belong to the majority spin.", "HSE06 with spin–orbit coupling isn't set up here for magnets. The change that the coupling makes in r²SCAN would leave a gap of 3.66 eV, but what it does to this partly filled shell there needn't hold in HSE06.", "The remaining notes are on the crystal's structure and ground state.", "The crystal's relaxation began in space group P-3m1 with 14 atoms in the primitive cell, and didn't keep that symmetry.", "The ground state's moments on plutonium are the spins alone, without the orbital moments that spin–orbit coupling brings. The real moments on plutonium, and their order, may be quite different, or they may vanish.", "The magnetic order is undecided, since the lowest states are too close to rank with confidence."]}, "run_times": {"this_property": ["HSE06 single point with band energies, 2 runs (14 atoms, 30 k-points, bands at 6 k-points, spin-polarised): 5.0 to 5.8 min each on 16 vCPUs (Intel Xeon).", "PBEsol+U single point, 2 runs (14 atoms, 16 k-points, spin-polarised): 14 to 23 s each on 4 vCPUs (Intel Xeon).", "PBEsol+U search for the lowest filling of the orbitals (14 atoms, 16 k-points, spin-polarised, light settings): 93 s on 4 vCPUs (Intel Xeon).", "Together these used 3.0 vCPU-hours."]}}